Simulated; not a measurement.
{"formula": "Ba2CoN2", "space_group": "C2/m", "property": "effective masses", "method": {"name": "r²SCAN without spin–orbit coupling or phonons, as the bare bands' conductivity masses, averaged over each edge's carriers at 300 K", "program": "The DFT code and BoltzTraP2 26.3.1", "known_error": "We have no test on magnets, whose masses depend strongly on the functional."}, "notes": ["A carrier's mass is the harmonic mean over directions.", "The distance to the next band is the least at one k-point, among the states within 0.1 eV of the edge.", "The moments are held in their order, which a real crystal may have lost at 300 K. Another order, even of nearly the same energy, can halve or double a heavy mass.", "Coordinates of k are in the reciprocal axes of the conventional cell.", "The remaining notes are on the crystal's structure and ground state.", "r²SCAN can choose the wrong magnetic order, or give one to a crystal that really has none."], "caution": "Some of these results are doubtful; see the notes after them.", "values": {"electron_mass_mₑ": 0.95, "electron_masses_by_direction_mₑ": {"at 18° from [101]": 0.49, "at 12° from [10−1]": 1.1, "along b": 5.3}, "electron_density_of_states_mass_mₑ": 2.0, "effective_density_of_conduction_states_at_300_K_per_cm3": 7.3e+19, "conduction_bottom_at": "near k = (1, 0.15, −0.5)", "distance_to_the_next_conduction_band_of_its_spin_eV": 0.33, "hole_mass_mₑ": 2.1, "hole_masses_by_direction_mₑ": {"along b": 1.1, "at 8° from the normal to the ab plane": 2.0, "at 8° from a": 38}, "hole_density_of_states_mass_mₑ": 3.3, "effective_density_of_valence_states_at_300_K_per_cm3": 1.5e+20, "valence_top_at": "Γ", "distance_to_the_next_valence_band_of_its_spin_eV": 0.38}, "structure": {"cell": {"a": 11.787, "b": 5.692, "c": 7.65, "beta": 127.31}, "sites": [["Ba", "4i", 0.0659, 0, 0.3018], ["Ba", "4i", 0.3142, 0, 0.908], ["Co", "4i", 0.3743, 0, 0.3737], ["N", "4i", 0.194, 0, 0.1138], ["N", "4i", 0.4779, 0, 0.6701]], "relaxed_in": "r²SCAN", "starting_structure": "a calculated one from the Alexandria database"}, "ground_state": {"method": "r²SCAN", "program": "dft", "energy_above_hull_meV_per_atom": 45, "magnetic_order": "antiferromagnetic"}, "notes_on_the_results": {"notes": ["HSE06 puts the conduction bottom at zone-boundary point k = (0, 0, 0.5), so the electrons' masses may differ from these.", "The gap of these bands, 0.22 eV, is well under HSE06's, 1.17, but HSE06 can overstate the gaps of such compounds, so either may be the nearer.", "The real crystal may be a metal, without these band edges.", "The remaining notes are on the crystal's structure and ground state.", "Another structure of this formula, one from the Materials Project in space group I4/mmm, lies 20 meV per atom below the crystal.", "Calculated moments can open a gap as narrow as this crystal's in one that is really a metal, as r²SCAN's do in TaSe₂, though a real gap may also be wider."]}, "run_times": {"this_property": ["r²SCAN single point with band energies, 6 runs (10 atoms, 200 k-points, spin-polarised): from 17 s (bands at 1 k-point) to 43 s (bands at 320 k-points) on 16 vCPUs (AMD EPYC), summing to 3.3 min.", "BoltzTraP2, band interpolation and Boltzmann transport (10 atoms, 8 bands, 585 irreducible k-points): 7 s on 4 vCPUs (AMD EPYC).", "Together these used 54 vCPU-minutes."]}}